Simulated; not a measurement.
{"formula": "Y2ScGa2", "space_group": "P4/mbm", "property": "orbital make-up of the electronic states", "method": {"name": "r²SCAN, with Löwdin's projections of the states", "program": "our DFT code", "known_error": "In our tests on 61 crystals, our DFT code and VASP agreed within 0.05 eV on a centre and 1 point on a share nine times in ten, but another choice of orbitals often changes a share by 10 to 60% of itself, and typically moves a centre by 0.1 eV, or by 0.3 for an early metal's d and 0.7 for a metal's p."}, "notes": ["Our DFT code projects the states on free atoms' orbitals, made orthogonal by Löwdin's method, and our own script averages over energy, so counts and shares are approximate.", "A shell's centre is the mean energy of the middle 80% of its filled states, over all its element's atoms, and its marks are the means around their 10% and 90% points. Its count includes its share of the bonds, so a formally empty shell has one too.", "Energies are from the Fermi level, and states are counted down to −17 eV. A shell may have gaps between its marks, so its centre is a mean and needn't be a level. Weight in a distant band can pull a mark far out, and the centre too.", "Densities of states are of both spins, and are converged to about 5%, except beside narrow peaks and in dips. Those at the Fermi level are averaged over about 0.1 eV, so beside a steep edge they take in its tail.", "The rest of the states lies in shells that aren't named, such as most elements' outer s, or in no orbital, as between the atoms. Most metals' empty p shells aren't projected on, so their neighbours' counts and shares take in part of that weight.", "The d shells of Y and Sc are wide enough to take in part of the neighbours' states, so their weight in the filled states and at the Fermi level can be too high."], "structure": {"cell": {"a": 7.493, "c": 4.243}, "sites": [["Y", "4g", 0.1762, 0.6762, 0], ["Sc", "2b", 0, 0, 0.5], ["Ga", "4h", 0.3779, 0.8779, 0.5]], "relaxed_in": "r²SCAN", "starting_structure": "a calculated one from the Open Quantum Materials Database"}, "values": {"filled_shells": {"Y 4d": {"electrons_per_atom": 2.0, "centre_eV": -1.31, "lower_mark_eV": -5.1, "upper_mark_eV": -0.2}, "Sc 3d": {"electrons_per_atom": 1.5, "centre_eV": -0.9, "lower_mark_eV": -3.5, "upper_mark_eV": -0.1}, "Ga 4s": {"electrons_per_atom": 1.2, "centre_eV": -6.05, "lower_mark_eV": -7.5, "upper_mark_eV": -3.6}, "Ga 4p": {"electrons_per_atom": 2.6, "centre_eV": -1.45, "lower_mark_eV": -4.2, "upper_mark_eV": -0.3}}, "states_at_the_fermi_level_per_eV_per_atom": 0.67, "mean_states_per_eV_per_atom_in_ranges_from_the_fermi_level": {"−1.5 to 0 eV": 0.98, "−0.3 to 0 eV": 1.31, "0 to 0.3 eV": 0.47, "0 to 1.5 eV": 0.81}, "shares_at_the_fermi_level_percent": {"Y 4d": 45, "Sc 3d": 25, "Ga 4p": 22, "the rest": 8}, "states_at_the_fermi_level_per_eV_per_atom_of_its_element": {"Y 4d": 0.75, "Sc 3d": 0.82, "Ga 4s": 0.004, "Ga 4p": 0.36}}, "ground_state": {"method": "r²SCAN", "program": "our DFT code", "energy_above_hull_meV_per_atom": 10, "magnetic_order": "none"}, "notes_on_the_results": {"notes": ["Within 1.5 eV of the Fermi level the density of states, per eV and atom and averaged over about 0.1 eV, is highest (1.57) at −0.25 eV. It stays above half of that from −0.93 to −0.03 eV. Within 1.5 eV of the Fermi level it is lowest (0.40) at +0.40 eV."]}, "run_times": {"this_property": ["Our DFT code, r²SCAN single point with density of states (10 atoms, 225 k-points, 1,296-point k-mesh for the density of states): 18 s on 16 vCPUs (AMD EPYC)."]}}